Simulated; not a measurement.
{"formula": "GdWO4Cl", "space_group": "C2/m", "property": "electric field gradients and quadrupole couplings", "method": {"name": "r²SCAN", "program": "dft", "known_error": "In our tests on 74 crystals, none a known magnet or with a U, 83 quadrupole couplings lay typically 10% from the measured ones, but small ones can be far off, and in four salts with nearly degenerate d orbitals Fe's Mössbauer splittings were mostly 1.6 to 3 times too large."}, "notes": ["The gradients are for atoms at rest. Vzz is the tensor's principal value of largest size. A coupling is the size of eQVzz/h, for the isotope's tabulated quadrupole moment Q (Stone, IAEA, INDC(NDS)-0833, 2021). A site's number counts its element's sites in the structure's order.", "Spin–orbit coupling is left out, which can move the gradients at and beside Gd and W. In our tests it moved some heavy elements' by next to nothing, and Bi's in Bi₂Se₃ by over half.", "The gradient at Gd is less sure than the known error says: in our tests on three metals, Gd's was 0.4 to 1.6 times the measured one.", "We haven't compared a gradient at W with measurement, so the known error doesn't cover it.", "The gradients are those of the magnetic state, whose order, uneven filling of the orbitals or slight distortion can give a site a gradient or an asymmetry that the structure's symmetry forbids. Where it makes a site's atoms differ, the largest is given. An NQR line leaves out the hyperfine field of that order, which would split it.", "The remaining notes are on the crystal's structure and ground state.", "In a wide-gap oxide of Ti, V, Nb, Ta, Mo or W, the gap in r²SCAN is typically 0 to 15% below the measured edge of absorption, by our tests.", "r²SCAN can choose the wrong magnetic order, or give one to a crystal that really has none."], "caution": "Some of these results are doubtful; see the notes after them.", "structure": {"cell": {"a": 10.356, "b": 7.347, "c": 6.916, "beta": 107.36}, "sites": [["Gd", "4i", 0.2227, 0, 0.1154], ["W", "4i", 0.3632, 0, 0.7338], ["O", "4i", 0.2968, 0, 0.4686], ["O", "4i", 0.4582, 0, 0.1968], ["O", "8j", 0.1987, 0.3114, 0.155], ["Cl", "4i", 0.0106, 0, 0.764]], "relaxed_in": "r²SCAN", "starting_structure": "a calculated one from the Materials Project"}, "values": {"sites": {"Gd": {"Vzz_1e21_V_per_m2": 7.5, "asymmetry": 0.17, "isotope": "155Gd", "quadrupole_coupling_size_MHz": 230, "highest_NQR_line_MHz": 116}, "W": {"Vzz_1e21_V_per_m2": 17.5, "asymmetry": 0.19}, "O1": {"Vzz_1e21_V_per_m2": -2.22, "asymmetry": 0.84, "isotope": "17O", "quadrupole_coupling_size_MHz": 1.38, "highest_NQR_line_MHz": 0.374}, "O2": {"Vzz_1e21_V_per_m2": 2.37, "asymmetry": 0.83, "isotope": "17O", "quadrupole_coupling_size_MHz": 1.47, "highest_NQR_line_MHz": 0.399}, "O3": {"Vzz_1e21_V_per_m2": -3.16, "asymmetry": 0.74, "isotope": "17O", "quadrupole_coupling_size_MHz": 1.95, "highest_NQR_line_MHz": 0.54}, "Cl": {"Vzz_1e21_V_per_m2": 3.59, "asymmetry": 0.47, "Vzz_axis": "at 39° to its shortest bond (to Gd)", "isotope": "35Cl", "quadrupole_coupling_size_MHz": 7.09, "highest_NQR_line_MHz": 3.68}}}, "ground_state": {"method": "r²SCAN", "program": "dft", "energy_above_hull_meV_per_atom": 0, "magnetic_order": "antiferromagnetic", "kind_of_order_is_decided_in_this_method": false}, "notes_on_the_results": {"notes": ["By Löwdin's projections, Cl's p orbital along the axis of Vzz holds 1.78 electrons, and the two across it 1.87 each on average. These counts move charge from anions to cations, so they compare only between sites with like neighbours, and to about 0.03 electron. In our tests an imbalance of under 0.2 electron followed the gradient poorly.", "Where the asymmetry is near 1, Vzz's sign and axis say little.", "The remaining notes are on the crystal's structure and ground state.", "The magnetic order is undecided, since the lowest states are too close to rank with confidence.", "The gap depends on the order: in r²SCAN and on the same k-points, another state, with a net moment of 7.0 μB per formula unit, has a gap that is 0.07 eV narrower."]}, "run_times": {"this_property": ["r²SCAN single point with electric field gradients (14 atoms, 180 k-points, spin-polarised): 47 s on 16 vCPUs (AMD EPYC).", "r²SCAN single point (14 atoms, 180 k-points, spin-polarised): 64 s on 16 vCPUs (AMD EPYC).", "Together these used 30 vCPU-minutes."]}}